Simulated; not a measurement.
{"formula": "Bi2Co2O7", "space_group": "Fd-3m", "property": "magnetic ground state among collinear orders", "method": {"name": "r²SCAN+U (U = 2.3 eV on Co)", "program": "dft", "known_error": "On oxides and halides with a U in our tests, it told rightly whether a magnet has a net moment or is an antiferromagnet in 158 of 184, missed measured ordered moments by 0.3 μB on average, and gave an order to 10 of 11 that really have none. Its competing phases and elements may have used any of our builds. Put on one zero, their energies agreed within 0.13 meV per atom in nine of ten, but about one magnetic run in fifty ended in another state."}, "notes": ["The moments are spins alone, and a site's is that within a sphere whose radius is about 0.4 of its atom's shortest bond.", "A label such as O1 counts that element's sites, in the structure's order.", "The values with spin–orbit coupling rest on a further run, with no atom moved and the spins started along c. All the others leave it out.", "The polarisation is averaged over about 0.1 eV.", "Moments that are too large can reverse the polarisation's sign, as they do in iron."], "caution": "Some of these results are doubtful; see the notes after them.", "values": {"magnetic_order": "ferromagnetic", "kind_of_order_is_decided_in_this_method": true, "net_moment_μB_per_formula_unit": 1.96, "magnetisation_T": 0.19, "site_moments_μB": {"Bi": 0.07, "Co": 0.19, "O1": 0.16, "O2": 0.2}, "spin_polarisation_at_fermi_level_percent": 95, "with_spin_orbit": {"sizes_of_spin_moments_μB": {"Co": 0.18, "O": 0.2}, "net_spin_moment_μB_per_formula_unit": 1.98}, "without_it_on_the_same_k_points": {"sizes_of_spin_moments_μB": {"Co": 0.19, "O": 0.19}, "net_spin_moment_μB_per_formula_unit": 1.98}, "list_of_orders": [{"order": "parallel spins", "energy_meV_per_magnetic_atom": 0}, {"order": "spins opposed in 2/3 of the O2–O2 pairs at 2.83 Å and 1/4 at 4.00 Å (0.1 μB on Co and 0.2 μB on only 64% of the O)", "energy_meV_per_magnetic_atom": 35}, {"order": "spins opposed in all of the O2–O2 pairs at 4.00 Å (0.1 μB on Co and 0.2 μB on only 2/7 of the O)", "energy_meV_per_magnetic_atom": 39}]}, "structure": {"origin_choice": 2, "cell": {"a": 9.952}, "sites": [["Bi", "16c", 0, 0, 0], ["Co", "16d", 0.5, 0.5, 0.5], ["O", "8a", 0.125, 0.125, 0.125], ["O", "48f", 0.4239, 0.125, 0.125]], "relaxed_in": "r²SCAN+U (U = 2.3 eV on Co)", "starting_structure": "a guess, made by putting other elements into another crystal's structure, and relaxing or resizing it with learned potentials"}, "ground_state": {"method": "r²SCAN+U", "program": "dft", "energy_above_hull_meV_per_atom": 154}, "notes_on_the_results": {"notes": ["By their coarse meshes of k-points, the list's energies can be several meV off.", "One spin's valence bands overlap the other's conduction bands, or nearly do, so the crystal isn't a half-metal. For that and for its polarisation, the Fermi level is found with no smearing, since smearing would put it beyond both of those edges.", "This is the lowest state found from ten collinear starts. The list's distances and energies, per Co, are from rougher runs with fewer k-points, on the structure relaxed from parallel spins. With the two compared states relaxed and with the full k-points, the best other state lies 34 meV per Co higher. The list leaves out further states, from +73 up.", "A run that starts from free atoms' orbitals, with high parallel spins, ends instead in another metallic state with moments of 2.4 μB. That lies 108 meV per atom above the lowest state that a search of the orbitals finds, with both on a starting guess that a learned potential had relaxed and DFT hadn't.", "The majority spin has a gap of 1.87 eV, with the Fermi level within 0.05 eV of its lower edge.", "The crystal comes out as a metal with its U, which suits insulators: a U favours moments, and an order of charges or orbitals that would open a gap can be missed."]}}